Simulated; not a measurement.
{"step": "HfH(NH)Cl* → HfH(NH)* + Cl*", "face": "HfN(100)", "about": "Part of a network of reactions for the thermal atomic layer deposition of HfN on itself. The slab was cut from the crystal at rev-vdW-DF2's lattice (a = 4.529 Å), and is 6.9 Å thick, with its lowest 50% of atoms held and Hf and N outermost. In rev-vdW-DF2 it had the lowest surface energy of 6 endings with the film's own formula, of 6 low-index faces that aren't polar, each in its smallest cell. In rev-vdW-DF2's tests of this slab with Cl, CO and an adatom, a finer k-mesh than the energies' moved an energy of adsorption by up to 0.02 eV (1.1%), a wider cell (where the site was the same) by 0.01 eV (0.6%), and more held layers by 0.07 eV (3.0%), where the percentages are of those energies' mean size. Its low work function can bring the program's warning of density in the vacuum, but 7.5 Å more vacuum moved the energies of NH₃, NH₂ and Br by at most 0.001 eV (0.1% of their binding). Vibrations are taken on a rigid slab, so by the reduced mass the stretch of a bond to one of its N, other than H's, can be a quarter or more too low.", "method": "Plane-wave PAW DFT in our DFT code. rev-vdW-DF2 made the structures and vibrations, from starts that learned potentials proposed, and r²SCAN+rVV10, optB88-vdW and RPBE are single points on those structures. optB88-vdW is close kin to rev-vdW-DF2, so their agreement shows little, and RPBE has no dispersion, so it binds large fragments too weakly. A star marks what is adsorbed. Each fragment is alone in its cell on a clean face, where a film that grows is crowded and rough. Energies are electronic, with no zero-point energy unless they say so. The slab is Hf40N40, with its lowest 40 atoms held, in a cell of 1.03 nm² by 22.5 Å, with a dipole correction. Its k-mesh is 2×2 shifted for structures and 3×3 for energies, which are extrapolated from a Gaussian smearing of 0.2 eV. Each energy had a search for lower electronic states. rev-vdW-DF2's also tested for a magnet, and the other methods have spin only where it found one. Wavenumbers are with the slab held still, so by the reduced mass the stretch of a bond to one of its atoms is too low, by up to about half where that atom is much the lighter. Reactants and products are each at their lowest found, and apart, from runs that aren't among those timed here. Atoms count as bonded within 1.22 times the sum of their covalent radii plus 0.1 Å, and hollows of different stacking aren't told apart.", "search": "The learned potential PET-MAD began 18 scans and 40 guesses with the bonds half made, and refined the lowest, which it also tried at 24 other places. Another learned potential climbed from 32 copies of the lowest tops. DFT tried 2 of the lowest paths, and a lower one may exist. Moves between sites and conformers are taken to be faster than the step. One calculator jumped between all these structures, which is the likely cause of any warning on its trajectory's energy.", "known_errors": ["Against 15 barriers of small molecules on Ru, Rh, Ir and NiAl, derived from measurements (three are those of functionals that match molecular beams, one of them RPBE), the mean absolute error was 0.41 eV (46% of the mean size) in rev-vdW-DF2, 0.50 (55%) in r²SCAN+rVV10, 0.35 (39%) in optB88-vdW and 0.16 (18%) in RPBE. On average rev-vdW-DF2 put the 7 from the gas 0.56 eV (77%) too low, the 5 splittings on the surface 0.29 eV (31%) too low and the 3 recombinations 0.28 eV (22%) too high. In rev-vdW-DF2, 29 differences between them of over 0.2 eV (0.87 on average) were 58% off, and 86% had the right sign. So rev-vdW-DF2 missed our pass mark (0.2 eV and 25%, with differences under 50% off and 85% right in sign). RPBE met it. Trends between faces are barely tested. No measured case had a halogen, a precursor or a large ligand, or was on Mo or a silicide.", "In all 26 whole reactions that were checked against tabulated enthalpies (of metal halides, carbonyls and RuO₄), all four methods put the way from the gaseous precursor to the film too far uphill, by a mean 1.6 to 1.9 eV a molecule (47% to 57% of the mean size). Their spread doesn't show this error, and how it's shared among the steps is unknown.", "A random 162 steps were searched again on PET-MAD alone, about three times as hard and from another seed. In rev-vdW-DF2 its top was over 0.1 eV lower (about 14% of a typical barrier) in 24, and that much higher in 11. Only 10 of the lower ones were converged saddles that lead to the products, and those were at most 0.5 eV lower.", "As a test of the program alone, VASP made r²SCAN+rVV10 single points on the same structures for 1099 steps of smaller fragments without spin. Its barriers differed from our DFT code's by a mean 0.004 eV (0.6% of their mean size), and by at most 0.03."], "outcome": "The top is a saddle that was converged on DFT's forces, with a negative curvature along its mode. DFT relaxations from its two sides gave the structures before and after it. Those could stop at 0.05 eV/Å, so either may be a shelf and no true minimum.", "top_above_the_reactants_eV": {"rev-vdW-DF2": 0.99, "r²SCAN+rVV10": 0.99, "optB88-vdW": 0.93, "RPBE": 0.98, "range": "0.06 eV, 6% of their mean size (0.06 eV without RPBE)"}, "reaction_energy_eV": {"rev-vdW-DF2": 0.56, "r²SCAN+rVV10": 0.48, "optB88-vdW": 0.48, "RPBE": 0.39, "range": "0.17 eV, 36% of their mean size (0.08 eV without RPBE)", "signs": "agree"}, "rates": {"about": "By transition-state theory, at kT/h over the highest in free energy of the top and the two sides, with no tunnelling, diffusion or count of equivalent paths. Where two fragments meet, a constant is per site, and is to be multiplied by both coverages. The adsorbate's atoms vibrate harmonically on a rigid slab, with imaginary modes and those under 50 cm⁻¹ raised to that, which understates the entropy of what is loosely bound.", "°C": [200, 300, 400], "forward": {"rev-vdW-DF2_zero_point_change_to_the_top_eV": -0.04, "rev-vdW-DF2_prefactor_over_the_top_at_300_°C_per_s": "6.2e+12", "log10_rate_constant_per_s": {"rev-vdW-DF2": [2.6, 4.4, 5.7], "r²SCAN+rVV10": [2.6, 4.4, 5.7], "optB88-vdW": [3.2, 4.9, 6.1], "RPBE": [2.7, 4.5, 5.8], "range": [0.6, 0.5, 0.4], "range_without_RPBE": [0.6, 0.5, 0.4]}}, "backward": {"rev-vdW-DF2_zero_point_change_to_the_top_eV": 0.0, "rev-vdW-DF2_prefactor_over_the_top_at_300_°C_per_s": "1.7e+12", "log10_rate_constant_per_s": {"rev-vdW-DF2": [7.6, 8.4, 9.0], "r²SCAN+rVV10": [6.8, 7.8, 8.4], "optB88-vdW": [7.4, 8.3, 8.9], "RPBE": [6.0, 7.1, 7.9], "range": [1.6, 1.3, 1.1], "range_without_RPBE": [0.8, 0.6, 0.6]}}}, "in_rev-vdW-DF2": {"apart": {"HfH(NH)Cl*": "Hf to 4 Hf and 1 N; Cl to 1 Hf; H to 1 Hf; N to 1 Hf", "HfH(NH)*": "Hf to 4 Hf and 1 N; H to 1 Hf; N to 1 Hf", "Cl*": "Cl to 1 Hf"}, "along_the_path": {"before": {"eV_against_the_top_on_the_structures_mesh": -0.49, "parting_Hf1–Cl2_Å": 2.54, "bonded": "Hf to 4 Hf and 1 N; Cl to 1 Hf; H to 1 Hf; N to 1 Hf"}, "top": {"eV_against_the_top_on_the_structures_mesh": 0.0, "parting_Hf1–Cl2_Å": 3.49, "bonded": "Hf to 4 Hf and 1 N; Cl to 2 Hf; H to 1 Hf; N to 1 Hf"}, "after": {"eV_against_the_top_on_the_structures_mesh": -0.28, "parting_Hf1–Cl2_Å": 5.05, "bonded": "Hf to 4 Hf and 1 N; Cl to 1 Hf; H to 1 Hf; N to 1 Hf"}}, "at_the_top": {"bonds_to_the_slab_Å": {"Hf1–N(s)": [2.06], "Hf1–Hf(s)": [3.06, 3.06, 3.13, 3.24], "Cl2–Hf(s)": [2.64, 3.02], "H3–Hf(s)": [2.01], "N4–Hf(s)": [2.13]}, "own_bonds_Å": {"Hf1–H3": 2.1, "Hf1–N4": 1.99, "N4–H5": 1.02}, "bader_charge_e": -1.14, "bader_charges_e": {"Hf1": 1.38, "Cl2": -0.75, "H3": -0.64, "N4": -1.48, "H5": 0.35}, "work_function_eV": {"clean": 2.87, "with_it": 3.56}, "d_band_centre_of_the_bonded_atoms_when_clean_eV": 1.44, "largest_move_of_a_slab_atom_Å": 0.26, "wavenumbers_cm-1": "67i 48 98 112 134 162 214 392 404 541 559 621 1073 1226 3428", "structure_Å": "Hf1 0.00 0.00 2.06; Cl2 3.40 -0.73 2.34; H3 1.07 1.80 1.96; N4 -0.76 -1.83 2.21; H5 -0.94 -2.57 2.89; Hf(s) -2.02 0.97 -0.01; Hf(s) 1.15 2.01 -0.04; Hf(s) 2.24 -1.13 0.01; Hf(s) -0.93 -2.17 0.11; N(s) 0.12 -0.09 0.01; Hf(s) 5.12 -0.10 -0.06"}}, "run_times": ["a search for a fragment's poses with the learned potential PET-MAD (85 atoms): 454 s on 16 vCPUs (Intel Xeon).", "a search for a step's saddles with the learned potential PET-MAD (85 atoms): 523 s on 16 vCPUs (Intel Xeon).", "rev-vdW-DF2 search for a saddle and its ends in our DFT code, with the learned potential PET-MAD choosing the steps (85 atoms): 1,152 s on 16 vCPUs (AMD EPYC).", "rev-vdW-DF2 relaxation of a slab in our DFT code (80 atoms): 41 s on 16 vCPUs (AMD EPYC).", "rev-vdW-DF2 single point on a slab in our DFT code, with a search for lower electronic states, 3 runs (80 to 85 atoms): 29 to 776 s each on 16 vCPUs (AMD EPYC, Intel Xeon).", "r²SCAN+rVV10 single point on a slab in our DFT code, with a search for lower electronic states, 2 runs (80 to 85 atoms): 272 to 399 s each on 16 vCPUs (Intel Xeon).", "optB88-vdW single point on a slab in our DFT code, with a search for lower electronic states, 2 runs (80 to 85 atoms): 87 to 164 s each on 16 vCPUs (Intel Xeon).", "RPBE single point on a slab in our DFT code, with a search for lower electronic states, 2 runs (80 to 85 atoms): 51 to 65 s each on 16 vCPUs (AMD EPYC, Intel Xeon).", "searches for saddles and their ends with a learned potential, and not DFT (85 atoms): 11 s on one shared H100.", "rev-vdW-DF2 force constants of an adsorbate by finite differences in our DFT code (85 atoms): 472 s on 16 vCPUs (AMD EPYC)."]}